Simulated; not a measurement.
{"formula": "Ba3ZnTa2O9", "space_group": "P-3m1", "property": "relaxed structure and formation energy", "method": {"name": "r²SCAN", "program": "dft", "known_error": "On oxides and halides in our tests, it missed measured formation enthalpies by 0.07 eV per atom and volumes by 1% on average. Its competing phases and elements may have used any of our builds. Put on one zero, their energies agreed within 0.13 meV per atom in nine of ten, but about one magnetic run in fifty ended in another state."}, "notes": ["A learned potential took the relaxation's first steps, and DFT finished it. No distortion of lower symmetry was looked for, except any that an order of spins or orbitals brings, so the crystal may be unstable against one.", "The values with spin–orbit coupling rest on a further run, with no atom moved. All the others leave it out.", "The hull is built from a list of measured and predicted phases of these elements, in the same method. Most of those were relaxed by a learned potential and then loosely by DFT, which in a few left the potential's cell as it was.", "In our tests the cohesive energies of 22 transition metals missed by 0.4 eV per atom on average, and a compound carries its elements' errors in proportion.", "A label such as Ba1 counts that element's sites, in the structure's order.", "The formation energy is relative to bcc Ba, hcp Zn, bcc Ta and O₂ molecules.", "Our list of phases has no other structure of this formula, so none was compared.", "The relaxed crystal is itself among the listed phases, one from the Materials Project.", "In a wide-gap oxide of Ti, V, Nb, Ta, Mo or W, the gap in r²SCAN is typically 0 to 15% below the measured edge of absorption, by our tests.", "With spin–orbit coupling a gap in r²SCAN is usually too narrow, so it needn't be nearer the real one than the gap without."], "values": {"formation_energy_eV_per_atom": -3.108, "energy_above_hull_meV_per_atom": 0, "cohesive_energy_eV_per_atom": 6.38, "band_gap_eV": 3.99, "gap_is_direct": false, "least_direct_gap_eV": 4.16, "density_g_per_cm3": 7.92, "volume_Å3_per_atom": 13.74, "magnetic_order": "none", "formation_energy_with_spin_orbit_eV_per_atom": -3.106, "band_gap_with_spin_orbit_eV": 3.87, "least_direct_gap_with_spin_orbit_eV": 4.04, "dimensions_of_bonding": 3, "is_polar": false, "nearest_neighbours_Å": {"Ta–O": 1.93, "Zn–O": 2.14, "Ba–O": 2.88}, "neighbours": {"Ba1": "12 O (6 at 2.88 and 6 at 2.89 Å) [BaO₁₂ cuboctahedron]", "Ba2": "12 O (6 at 2.89, 3 at 2.90 and 3 at 2.93 Å) [BaO₁₂ cuboctahedron]", "Zn": "6 O at 2.14 Å [ZnO₆ octahedron]", "Ta": "6 O (3 at 1.93 and 3 at 2.09 Å) [TaO₆ octahedron]", "O1": "2 Ta at 2.09 Å (180° apart) and 4 Ba (2 at 2.89 and 2 at 2.93 Å)", "O2": "1 Ta at 1.93 Å, 1 Zn at 2.14 Å (Ta–O–Zn 177°) and 4 Ba (1 at 2.88, 2 at 2.89 and 1 at 2.90 Å)"}, "shortest_distances_of_other_pairs_Å": {"Ba–Ta": 3.46, "Ba–Zn": 3.53}, "lowest_mixture_of_other_formulas": [{"formula": "Ba5Ta4O15", "space_group": "P-3m1", "share_of_atoms": 0.533, "formation_energy_eV_per_atom": -3.315, "structure_is_from": "the Materials Project"}, {"formula": "Ba4Ta2O9", "space_group": "P6_3/m", "share_of_atoms": 0.333, "formation_energy_eV_per_atom": -3.232, "structure_is_from": "the Materials Project"}, {"formula": "ZnO", "space_group": "P6_3mc", "share_of_atoms": 0.133, "formation_energy_eV_per_atom": -1.636, "structure_is_from": "the Materials Project"}], "energy_above_that_mixture_meV_per_atom": -45}, "measured": ["Measured: density 7.944 g/cm³ (perovskite, theoretical density from lattice constants).", "Measured: density 7.944 g/cm³ (hexagonal perovskite, ceramic, X-ray density)."], "structure": {"cell": {"a": 5.784, "c": 7.115}, "sites": [["Ba", "1a", 0, 0, 0], ["Ba", "2d", "1/3", "2/3", 0.3384], ["Zn", "1b", 0, 0, 0.5], ["Ta", "2d", "1/3", "2/3", 0.8245], ["O", "3e", 0.5, 0, 0], ["O", "6i", 0.1724, 0.8276, 0.6765]], "relaxed_in": "r²SCAN", "before_relaxation": {"source": "a calculated one from the Materials Project", "space_group": "P-3m1", "cell": {"a": 5.852, "c": 7.185}, "sites": [["Ba", "1a", 0, 0, 0], ["Ba", "2d", "1/3", "2/3", 0.3378], ["Zn", "1b", 0, 0, 0.5], ["Ta", "2d", "1/3", "2/3", 0.825], ["O", "3e", 0.5, 0, 0], ["O", "6i", 0.1728, 0.8272, 0.6771]]}}, "notes_on_the_results": {"notes": ["Through its 12 O, Ba1 shares faces with 6 Ba, 2 Zn and 6 Ta, and corners with 12 Ba. Through its 12 O, Ba2 shares faces with 6 Ba, 3 Zn and 5 Ta, and corners with 12 Ba. Through its 6 O, Zn shares faces with 8 Ba, and corners with 6 Ta. Through its 6 O, Ta shares faces with 8 Ba, and corners with 3 Zn and 3 Ta (Ta–O–Ta 180°).", "No moments survive from a start with parallel spins.", "The band gap is indirect, from A to Γ. The least direct gap lies at Γ."]}, "run_times": {"relaxation_and_ground_state": ["The learned potential PET-MAD, first guess at the structure, which DFT may not use (15 atoms): 14 s on 4 vCPUs (AMD EPYC).", "r²SCAN single point, 3 runs (15 atoms): from 7 s (36 k-points) to 13 s (243 k-points) on 4 vCPUs (AMD EPYC), summing to 28 s.", "r²SCAN relaxation (15 atoms, 4×4×4 k-mesh, 3 steps): 8 s on 4 vCPUs (AMD EPYC).", "r²SCAN single point with band energies, 3 runs (15 atoms, 4×4×4 k-mesh): from 7 s (bands at 6 k-points) to 10 s (bands at 7 k-points) on 4 vCPUs (AMD EPYC), summing to 27 s.", "r²SCAN+SOC single point with band energies, 2 runs (15 atoms, 36 k-points): 7 s (bands at 10 k-points) and 12 s (with a search for the band edges over many further k-points) on 16 vCPUs (AMD EPYC).", "Together these used 10 vCPU-minutes."]}}